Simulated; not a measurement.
{"formula": "Ba2SrMoO6", "space_group": "I4/m", "property": "relaxed structure and formation energy", "method": {"name": "r²SCAN", "program": "dft", "known_error": "On oxides and halides in our tests, it missed measured formation enthalpies by 0.07 eV per atom and volumes by 1% on average. Its competing phases and elements may have used any of our builds. Put on one zero, their energies agreed within 0.13 meV per atom in nine of ten, but about one magnetic run in fifty ended in another state."}, "notes": ["A learned potential took the relaxation's first steps, and DFT finished it. No distortion of lower symmetry was looked for, except any that an order of spins or orbitals brings, so the crystal may be unstable against one.", "The hull is built from a list of measured and predicted phases of these elements, in the same method. Most of those were relaxed by a learned potential and then loosely by DFT, which in a few left the potential's cell as it was.", "In our tests the cohesive energies of 22 transition metals missed by 0.4 eV per atom on average, and a compound carries its elements' errors in proportion.", "A label such as O1 counts that element's sites, in the structure's order.", "The formation energy is relative to bcc Ba, fcc Sr (ferromagnetic in r²SCAN, unlike the real metal; the moments lower that metal by about 8 meV per Sr atom), bcc Mo and O₂ molecules.", "The gap in r²SCAN is typically 20 to 30% too narrow, by our tests."], "structure": {"cell": {"a": 6.016, "c": 8.695}, "sites": [["Ba", "4d", 0, 0.5, 0.25], ["Sr", "2a", 0, 0, 0], ["Mo", "2b", 0, 0, 0.5], ["O", "4e", 0, 0, 0.2779], ["O", "8h", 0.2266, 0.3344, 0]], "relaxed_in": "r²SCAN", "before_relaxation": {"source": "a calculated one from the Open Quantum Materials Database", "space_group": "I4/m", "cell": {"a": 6.008, "c": 8.711}, "sites": [["Ba", "4d", 0, 0.5, 0.25], ["Sr", "2a", 0, 0, 0], ["Mo", "2b", 0, 0, 0.5], ["O", "4e", 0, 0, 0.2761], ["O", "8h", 0.2227, 0.3347, 0]]}}, "values": {"formation_energy_eV_per_atom": -2.868, "energy_above_hull_meV_per_atom": 0, "cohesive_energy_eV_per_atom": 5.72, "band_gap_eV": 2.64, "gap_is_direct": false, "least_direct_gap_eV": 2.71, "density_g_per_cm3": 5.85, "volume_Å3_per_atom": 15.73, "magnetic_order": "none", "dimensions_of_bonding": 3, "is_polar": false, "nearest_neighbours_Å": {"Mo–O": 1.92, "Sr–O": 2.42, "Ba–O": 2.75}, "neighbours": {"Ba": "12 O (4 at 2.75, 4 at 3.02 and 4 at 3.39 Å) [distorted BaO₁₂ cuboctahedron]", "Sr": "6 O (2 at 2.42 and 4 at 2.43 Å) [SrO₆ octahedron]", "Mo": "6 O (4 at 1.92 and 2 at 1.93 Å) [MoO₆ octahedron]", "O1": "1 Mo at 1.93 Å, 1 Sr at 2.42 Å and 4 Ba at 3.02 Å", "O2": "1 Mo at 1.92 Å, 1 Sr at 2.43 Å and 4 Ba (2 at 2.75 and 2 at 3.39 Å)"}, "shortest_distances_of_other_pairs_Å": {"Ba–Sr": 3.71, "Ba–Mo": 3.71}, "lowest_mixture_of_other_formulas": [{"formula": "Ba2MoO5", "space_group": "Pna2_1", "share_of_atoms": 0.8, "formation_energy_eV_per_atom": -2.823, "structure_is_by_analogy": true}, {"formula": "SrO", "space_group": "Fm-3m", "share_of_atoms": 0.2, "formation_energy_eV_per_atom": -2.976, "structure_is_from": "the Materials Project"}], "energy_above_that_mixture_meV_per_atom": -14}, "notes_on_the_results": {"notes": ["Through its 12 O, Ba shares faces with 6 Ba, 4 Sr and 4 Mo, and corners with 12 Ba. Through its 6 O, Sr shares faces with 8 Ba, and corners with 6 Mo. Through its 6 O, Mo shares faces with 8 Ba, and corners with 6 Sr.", "Another structure of this formula, one from Alexandria in space group P2_1/c, lies 2 meV per atom below the crystal, which counts as a tie, and has nearly the same volume.", "No moments survive from a start with parallel spins.", "The band gap is indirect, from a point near k = (0.27, 0.01, 0.95) to the zone-boundary point k = (0.5, 0.5, 0). The least direct gap lies at the zone-boundary point k = (0.5, 0.5, 0). Here k is in the reciprocal axes of the conventional cell."]}, "run_times": {"relaxation_and_ground_state": ["The learned potential PET-MAD, first guess at the structure, which DFT may not use (10 atoms): 11 s on 4 vCPUs (AMD EPYC).", "r²SCAN single point, 2 runs (10 atoms): 9 s (6×6×6 k-mesh) and 12 s (4×4×4 k-mesh, spin-polarised) on 4 vCPUs (AMD EPYC).", "r²SCAN relaxation (10 atoms, 4×4×4 k-mesh, 5 steps): 14 s on 4 vCPUs (AMD EPYC).", "r²SCAN single point with band energies, 3 runs (10 atoms, 4×4×4 k-mesh): from 8 s (bands at 39 k-points) to 15 s (bands at 76 k-points) on 4 vCPUs (AMD EPYC), summing to 33 s.", "Together these used 5.3 vCPU-minutes."]}}